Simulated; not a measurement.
{"material": "amorphous Hf₂Si₂O₅N₂", "defect": "Zr in place of Hf", "method": "These results are calculated by density functional theory, in the hybrid HSE06 unless a key names another functional. The film is modelled by 6 periodic cells, with no surface, which were chosen from 12 for a low energy, a wide gap and few dangling bonds. First the learned potential PET-MAD-S 1.6 quenched them from the melt at about 70 K/ps, with springs to keep hot anions from pairing. r²SCAN then aged each by keeping whichever of over 100 local disturbances lowered it, and r²SCAN+rVV10 relaxed it to zero stress. Plain r²SCAN then relaxed its atoms once more. Each site is a random Hf atom of a cell. The film only relaxes about the defect, and isn't melted or annealed with it, so an impurity that was there during growth may be bonded otherwise. Our plane-wave PAW DFT code relaxed each charge at fixed volume and spin, first in r²SCAN (500 eV) from distorted starts and from the neighbouring charges' structures, and then in HSE06 (450 eV) from the best of those, at Γ. Spin–orbit coupling and zero-point motion are left out. Charged cells have Kumagai and Oba's correction, and vertical levels that of Gake et al., both in our own code, with the film's dielectric constants from perturbation theory in r²SCAN, at Γ in one to three of its cells.", "known_error": "In our tests, mostly on vacancies, H and main-group guests in oxides and nitrides, a site's thermodynamic level in HSE06 moved by 0.05 eV in VASP at the same structures (root mean square), by 0.2 in a cell four times as large, and by 0.2 with 60% more starts, which moved a mean of six sites by 0.1. Most hardly moved, and a few by 1 eV or more. Those starts moved HSE06's vertical levels by 0.4 eV, and formation energies in both HSE06 and r²SCAN by 0.2, apart from two sites in Si₃N₄. Where we compared them, HSE06's gaps of such cells lay from about 1.5 eV under measured ones (SiO₂ and AlN) to about 1 over (Nb₂O₅), so whether a level near an edge is in a real film's gap isn't settled.", "check_against_measurements": "We found no measured level of an identified defect in an amorphous nitride. In HSE06, eleven vertical levels in amorphous oxides were 0.9 eV from measured absorption, photoemission and detrapping energies (root mean square), which misses our bar of 0.6, though an absorption also has the attraction that these leave out. The error in a change was 1.2 eV, against 2.1 for predicting none. HSE06's thermodynamic levels in two silicate glasses failed against redox potentials in melts: under 80% of pairs were in order, and changes were worse than predicting none. A melt compensates each charge and these cells don't, and the errors follow the defect's charge, by about 1 eV for each unit.", "definitions": "A level is the Fermi level at which two relaxed charges are equal in energy, whatever barrier lies between them. A vertical level keeps the atoms of its first charge, and has no attraction between electron and hole. Each method's edges are its own highest filled and lowest empty levels of the same cell with nothing added. They can be tail states, and they and the film's own traps can lie on the miscoordinated atoms that a fast quench leaves. U is the level at which a charge gains an electron less that at which it loses one. It is given only at sites where every carrier is on or beside the defect, and the spin on the Zr changes in both steps with no bond between anions made or broken, so its mean needn't be the difference of the mean levels. A carrier counts as spread if under about half of it lies in a sphere of 15 atoms' volume. So small a cell can't hold a shallow, hydrogen-like state. A state with no unpaired electron is spin-restricted. Each method has its own state of each charge, which is the lowest that it found, except that one with a spread carrier has to be 0.7 eV lower to count, and one with a carrier trapped elsewhere 0.5 eV. Charges that weren't tried can be lower, as the film itself can trap further carriers. A bond is any contact within 0.45 Å of the covalent radii's sum that no third atom bridges at over 80°. Formation energies have the Fermi level at the method's own valence edge, and exchange atoms with ω-Zr and hcp Hf. They leave out what the glass itself gained, where undoing the defect shows a gain. If the Zr held all the change, its formal valence would be the charge plus 4. An atom's spin or share is that in its Voronoi cell.", "charges_tried": ["+1", "0", "−1"], "site": "2 of 6", "place_angstrom": [3.27, 5.1, 10.76], "bonds_of_the_Hf_that_was_there_in_r2scan": "O at 1.99, O at 2.02, O at 2.05, O at 2.08, N at 2.13 Å", "the_host_cells_atoms_by_number_of_bonds_in_r2scan": {"Hf": {"5": 5, "6": 8, "7": 7}, "N": {"3": 13, "4": 7}, "O": {"2": 19, "3": 27, "4": 4}, "Si": {"4": 20}}, "structure_before_relaxing_made_from_the_r2scan_host": {"lattice_angstrom": [[11.455, 0.449, -0.121], [0.453, 11.034, -0.232], [-0.119, -0.224, 11.105]], "positions_angstrom": {"Hf1": [3.42, 9.98, 8.93], "Hf2": [8.61, 2.33, 2.65], "Hf3": [7.91, 3.06, 6.14], "Hf4": [0.25, 1.92, 4.17], "Hf5": [-0.2, 7.0, 1.95], "Hf6": [10.84, 3.93, 0.81], "Hf7": [9.55, 0.52, 7.88], "Hf8": [0.76, 9.98, 2.59], "Hf9": [3.11, 8.39, 0.63], "Hf10": [9.37, 10.28, 3.95], "Hf11": [5.69, 11.09, 10.83], "Hf12": [2.98, 0.39, 5.94], "Hf13": [1.41, 6.32, 4.52], "Hf14": [5.5, 1.24, 3.21], "Hf15": [6.29, 0.53, 7.94], "Hf16": [2.29, 0.94, 0.86], "Hf17": [9.76, 4.88, 4.41], "Hf18": [0.36, 7.86, 10.0], "Hf19": [6.05, 4.34, 3.21], "N20": [8.46, 10.96, 8.68], "N21": [3.08, 7.4, 5.21], "N22": [2.16, 9.98, 4.39], "N23": [2.19, 0.65, 9.81], "N24": [6.29, 5.25, 1.44], "N25": [8.78, 5.88, 8.66], "N26": [7.44, 10.06, -0.13], "N27": [10.71, 1.06, 9.57], "N28": [4.09, 0.1, 4.29], "N29": [2.78, 10.25, 1.85], "N30": [2.93, 9.82, 6.92], "N31": [2.13, 4.4, 4.07], "N32": [8.01, 3.86, 4.06], "N33": [10.63, 3.36, 5.56], "N34": [4.58, 7.02, 0.16], "N35": [9.26, 3.08, 7.87], "N36": [-0.98, 0.41, 3.71], "N37": [7.49, 3.8, 10.07], "N38": [7.73, 6.61, -0.03], "N39": [6.3, 3.1, 7.65], "O40": [0.54, 2.04, 8.01], "O41": [11.2, 4.92, 7.79], "O42": [0.82, 2.33, 11.0], "O43": [6.53, 8.11, 1.75], "O44": [3.91, 3.89, 6.26], "O45": [6.66, 2.59, 2.12], "O46": [4.42, 1.39, 6.95], "O47": [11.1, 9.52, 8.19], "O48": [9.49, 1.88, 0.83], "O49": [5.96, 2.63, 5.14], "O50": [1.79, 2.24, 2.57], "O51": [4.78, 4.09, 9.86], "O52": [4.21, 9.72, 10.9], "O53": [8.69, 5.34, 6.08], "O54": [2.98, 4.32, 1.33], "O55": [10.85, 6.48, 3.82], "O56": [11.58, 5.56, 1.39], "O57": [7.63, 0.85, 3.7], "O58": [8.05, 1.13, 6.52], "O59": [10.55, 3.53, 2.95], "O60": [0.82, 8.05, 5.99], "O61": [8.17, 8.98, 4.8], "O62": [8.71, 8.35, 9.28], "O63": [10.08, 4.25, 10.18], "O64": [1.64, 4.99, 6.46], "O65": [6.53, 10.06, 6.5], "O66": [4.14, 8.42, 3.0], "O67": [2.09, 8.86, 9.95], "O68": [10.26, 7.17, 10.86], "O69": [8.84, 4.33, 1.4], "O70": [5.84, 1.65, 9.82], "O71": [10.96, 9.1, 3.27], "O72": [1.96, 2.2, 5.59], "O73": [1.64, 7.04, 2.75], "O74": [5.02, 5.92, 3.86], "O75": [0.81, 6.73, 8.41], "O76": [0.7, 11.24, 0.86], "O77": [10.0, 7.54, 6.67], "O78": [10.16, 10.33, -0.39], "O79": [4.31, 3.11, 3.25], "O80": [2.22, 4.58, 9.08], "O81": [7.4, 7.52, 6.89], "O82": [6.23, 10.66, 1.88], "O83": [4.2, 1.37, 1.28], "O84": [5.68, 8.14, 5.05], "O85": [5.38, 10.52, 8.83], "O86": [10.32, 10.22, 5.98], "O87": [8.74, 9.53, 2.18], "O88": [1.95, 6.81, -0.15], "O89": [0.68, 8.61, 1.0], "Si90": [4.51, 7.39, 4.28], "Si91": [2.3, 8.82, 5.71], "Si92": [6.16, 6.86, 0.78], "Si93": [6.97, 8.68, 5.82], "Si94": [10.39, 0.79, 0.0], "Si95": [8.6, 9.83, 9.92], "Si96": [8.82, 6.91, 10.03], "Si97": [7.32, 9.5, 1.47], "Si98": [8.88, 4.2, 9.13], "Si99": [0.72, 1.46, 9.56], "Si100": [10.81, 3.46, 7.26], "Si101": [5.08, 2.83, 6.51], "Si102": [8.71, 6.62, 7.13], "Si103": [3.57, 9.97, 3.29], "Si104": [2.44, 3.81, 5.62], "Si105": [7.65, 4.93, 0.45], "Si106": [1.17, 5.21, 8.08], "Si107": [10.91, 8.87, 6.72], "Si108": [6.04, 3.24, 9.4], "Si109": [2.82, 3.57, 2.73], "Zr110": [3.27, 5.1, 10.76]}}, "gap_in_hse06_ev": 4.17, "gap_in_r2scan_ev": 3.25, "levels": [{"charges": "+1/0", "above_valence_edge_in_hse06_ev": 0.56, "below_conduction_edge_in_hse06_ev": 3.62, "above_valence_edge_in_r2scan_ev": 0.02, "notes_on_hse06": ["Here the spin changes on the atoms beside the Zr, and hardly on the Zr itself."]}, {"charges": "0/−1", "above_valence_edge_in_hse06_ev": 3.43, "below_conduction_edge_in_hse06_ev": 0.75, "above_valence_edge_in_r2scan_ev": 2.77, "notes_on_hse06": ["Here a carrier lies mainly on the film's atoms beyond the defect's first neighbours at charge −1, in a trap that the film has anyway or that the defect made."]}], "vertical_levels": [{"from_charge": "+1", "to_charge": "0", "above_valence_edge_in_hse06_ev": 1.8, "below_conduction_edge_in_hse06_ev": 2.38}], "states_in_hse06": [{"charge": "+1", "unpaired_electrons": 1, "carriers": "on or beside the defect", "lowest_of_the_charges_tried_at_fermi_levels": "below 0.56 eV", "formation_energy_in_r2scan_ev": 0.15, "correction_included_in_hse06_ev": 0.06, "bonds_of_the_added_Zr": "O at 1.99, O at 2.01, O at 2.02, O at 2.04, N at 2.27 Å", "atoms_with_most_spin": [{"atom": "N34", "spin": 0.78, "from_the_added_atom_angstrom": 2.3, "bonds": "Si at 1.74, Hf at 2.23, Zr at 2.27 Å"}, {"atom": "N24", "spin": 0.11, "from_the_added_atom_angstrom": 3.5, "bonds": "Si at 1.72, Si at 1.73, Hf at 2.05 Å"}], "unpaired_electrons_tried_in_either_method": [1], "starts": {"HSE06": 3, "r²SCAN": 8}, "largest_force_ev_per_angstrom": 0.03, "relaxed_positions_of_atoms_that_moved_over_0.15_angstrom": {"O52": [4.3, 9.49, 10.8], "Si92": [6.32, 6.89, 0.84]}}, {"charge": "0", "unpaired_electrons": 0, "lowest_of_the_charges_tried_at_fermi_levels": "above 0.56 eV and below 3.43 eV", "formation_energy_in_r2scan_ev": 0.18, "bonds_of_the_added_Zr": "O at 2.01, O at 2.02, O at 2.06, O at 2.08, N at 2.14 Å", "unpaired_electrons_tried_in_either_method": [0], "starts": {"HSE06": 1, "r²SCAN": 8}, "largest_force_ev_per_angstrom": 0.033}, {"charge": "−1", "unpaired_electrons": 1, "carriers": "some trapped elsewhere in the film", "lowest_of_the_charges_tried_at_fermi_levels": "above 3.43 eV", "formation_energy_in_r2scan_ev": 2.94, "correction_included_in_hse06_ev": 0.22, "bonds_of_the_added_Zr": "O at 2.00, O at 2.03, O at 2.06, O at 2.08, N at 2.13 Å", "atoms_with_most_spin": [{"atom": "Hf4", "spin": 0.3, "from_the_added_atom_angstrom": 6.5, "bonds": "O at 2.02, N at 2.06, N at 2.10, O at 2.23, O at 2.26 Å"}, {"atom": "Hf12", "spin": 0.27, "from_the_added_atom_angstrom": 6.9, "bonds": "N at 2.02, O at 2.11, N at 2.11, O at 2.13, N at 2.29 Å"}, {"atom": "N22", "spin": 0.1, "from_the_added_atom_angstrom": 6.6, "bonds": "Si at 1.73, Si at 1.75, Hf at 2.22, Hf at 2.29 Å"}], "unpaired_electrons_tried_in_either_method": [1], "starts": {"HSE06": 2, "r²SCAN": 8}, "largest_force_ev_per_angstrom": 0.027, "relaxed_positions_of_atoms_that_moved_over_0.15_angstrom": {"Hf12": [2.77, 0.4, 5.79], "N22": [2.23, 9.77, 4.35], "O72": [1.95, 2.34, 5.66]}}]}